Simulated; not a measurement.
{"formula": "YPd2Zn3", "space_group": "P6/mmm", "property": "relaxed structure and formation energy", "method": {"name": "r²SCAN", "program": "dft", "known_error": "On alloys and other crystals with few anions or none in our tests, it missed measured formation enthalpies by 0.05 eV per atom and volumes by 1.5% on average. Its competing phases and elements may have used any of our builds. Put on one zero, their energies agreed within 0.13 meV per atom in nine of ten, but about one magnetic run in fifty ended in another state."}, "notes": ["A learned potential took the relaxation's first steps, and DFT finished it. No distortion of lower symmetry was looked for, except any that an order of spins or orbitals brings, so the crystal may be unstable against one.", "The hull is built from a list of measured and predicted phases of these elements, in the same method. Most of those were relaxed by a learned potential and then loosely by DFT, which in a few left the potential's cell as it was.", "In our tests the cohesive energies of 22 transition metals missed by 0.4 eV per atom on average, and a compound carries its elements' errors in proportion.", "The states at the Fermi level are averaged over about 0.1 eV.", "The formation energy is relative to hcp Y (ferromagnetic in r²SCAN, unlike the real metal; the moments lower that metal by about 40 meV per Y atom), fcc Pd (ferromagnetic in r²SCAN, unlike the real metal; the moments lower that metal by about 10 meV per Pd atom) and hcp Zn.", "Our list of phases has no other structure of this formula, so none was compared."], "values": {"formation_energy_eV_per_atom": -0.668, "energy_above_hull_meV_per_atom": 0, "cohesive_energy_eV_per_atom": 3.46, "band_gap_eV": 0.0, "states_at_fermi_level_per_eV_per_atom": 0.5, "unenhanced_sommerfeld_coefficient_mJ_per_K2_per_mol_of_atoms": 1.17, "density_g_per_cm3": 8.15, "volume_Å3_per_atom": 16.91, "magnetic_order": "none", "dimensions_of_bonding": 3, "is_polar": false, "nearest_neighbours_Å": {"Zn–Zn": 2.61, "Pd–Zn": 2.63, "Y–Pd": 3.01}, "neighbours": {"Y": "6 Pd at 3.01 Å and 12 Zn at 3.38 Å", "Pd": "6 Zn at 2.63 Å, 3 Y at 3.01 Å and 3 Pd at 3.01 Å", "Zn": "4 Zn at 2.61 Å, 4 Pd at 2.63 Å and 4 Y at 3.38 Å [icosahedron]"}, "lowest_mixture_of_other_formulas": [{"formula": "Y2Pd5Zn5", "space_group": "Pmmm", "share_of_atoms": 0.734, "formation_energy_eV_per_atom": -0.688, "structure_is_from": "Alexandria"}, {"formula": "Y3Pd2Zn9", "space_group": "Immm", "share_of_atoms": 0.15, "formation_energy_eV_per_atom": -0.506, "structure_is_from": "Alexandria"}, {"formula": "Y2PdZn16", "space_group": "R3m", "share_of_atoms": 0.116, "formation_energy_eV_per_atom": -0.332, "structure_is_from": "Alexandria"}], "energy_above_that_mixture_meV_per_atom": -49}, "structure": {"cell": {"a": 5.218, "c": 4.302}, "sites": [["Y", "1a", 0, 0, 0], ["Pd", "2c", "1/3", "2/3", 0], ["Zn", "3g", 0.5, 0, 0.5]], "relaxed_in": "r²SCAN", "before_relaxation": {"source": "a calculated one from the Open Quantum Materials Database", "space_group": "P6/mmm", "cell": {"a": 5.262, "c": 4.35}, "sites": [["Y", "1a", 0, 0, 0], ["Pd", "2c", "1/3", "2/3", 0], ["Zn", "3g", 0.5, 0, 0.5]]}}, "notes_on_the_results": {"notes": ["The relaxed crystal is itself among the listed phases, one built by analogy with a form of CePd₂Zn₃.", "No lower state came from starting with parallel or opposed spins."]}, "run_times": {"relaxation_and_ground_state": ["The learned potential PET-MAD, first guess at the structure, which DFT may not use (6 atoms): 11 s on 4 vCPUs (AMD EPYC).", "r²SCAN single point, 10 runs: from 5 s (6 atoms, 384 k-points, light settings) to 31 s (12 atoms, 192 k-points, spin-polarised, light settings) on 4 vCPUs (AMD EPYC), summing to 2.2 min.", "r²SCAN relaxation (6 atoms, 441 k-points, 5 steps): 10 s on 4 vCPUs (AMD EPYC).", "r²SCAN relaxation (6 atoms, 1,200 k-points, 4 steps): 8 s on 16 vCPUs (AMD EPYC).", "r²SCAN single point with band energies (6 atoms, 576 k-points, bands at 192 k-points): 10 s on 4 vCPUs (AMD EPYC).", "Together these used 13 vCPU-minutes."]}}